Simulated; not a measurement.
{"formula": "C17H17BrO4", "space_group": "P-1", "property": "band gap", "method": {"name": "HSE06, without phonons or spin–orbit coupling, but for the values that name the coupling", "program": "dft", "known_error": "In our tests on crystals of molecules or rare-gas atoms, HSE06's gap was 2 to 4.6 eV narrower than our G₀W₀'s and 3.8 narrower than one measured band gap, though 0.3 above one edge of absorption."}, "notes": ["Coordinates of k are in the reciprocal axes of the conventional cell."], "values": {"band_gap_eV": 4.22, "gap_type": "indirect, but nearly direct", "valence_top_at": "zone-boundary point k = (0.5, 0, 0)", "conduction_bottom_at": "zone-boundary point k = (0.5, 0, 0.5)", "least_direct_gap_eV": 4.24, "least_direct_gap_at": "zone-boundary point k = (0.5, 0, 0.5)", "band_gap_with_spin_orbit_eV": 4.22}, "structure": {"cell": {"a": 6.042, "b": 9.209, "c": 14.539, "alpha": 78.69, "beta": 78.49, "gamma": 82.18}, "sites": [["C", "2i", 0.0358, 0.017, 0.3599], ["C", "2i", 0.0725, 0.4414, 0.1685], ["C", "2i", 0.0647, 0.769, 0.4523], ["C", "2i", 0.0685, 0.9834, 0.2586], ["C", "2i", 0.0814, 0.5082, 0.2451], ["C", "2i", 0.1036, 0.4118, 0.6], ["C", "2i", 0.105, 0.4865, 0.6809], ["C", "2i", 0.116, 0.0968, 0.8636], ["C", "2i", 0.1268, 0.6168, 0.8334], ["C", "2i", 0.1521, 0.0451, 0.7672], ["C", "2i", 0.2609, 0.0447, 0.3807], ["C", "2i", 0.3052, 0.784, 0.454], ["C", "2i", 0.3002, 0.5509, 0.6827], ["C", "2i", 0.3123, 0.6162, 0.7596], ["C", "2i", 0.3371, 0.0965, 0.8949], ["C", "2i", 0.3923, 0.9147, 0.4259], ["C", "2i", 0.4253, 0.2167, 0.9035], ["H", "2i", 0.0213, 0.2869, 0.4791], ["H", "2i", 0.008, 0.0222, 0.9166], ["H", "2i", 0.0256, 0.2087, 0.8581], ["H", "2i", 0.0843, 0.8837, 0.6337], ["H", "2i", 0.1381, 0.0796, 0.2097], ["H", "2i", 0.1962, 0.8882, 0.2509], ["H", "2i", 0.2157, 0.4365, 0.1107], ["H", "2i", 0.2332, 0.5567, 0.2475], ["H", "2i", 0.2342, 0.1302, 0.7127], ["H", "2i", 0.2707, 0.9438, 0.7677], ["H", "2i", 0.3355, 0.3271, 0.8904], ["H", "2i", 0.405, 0.6836, 0.481], ["H", "2i", 0.4444, 0.5472, 0.625], ["H", "2i", 0.4333, -0.0121, 0.9087], ["H", "2i", 0.4102, 0.7918, 0.0756], ["H", "2i", 0.4633, 0.6659, 0.7612], ["H", "2i", 0.4357, 0.0736, 0.5677], ["O", "2i", 0.0675, 0.6755, 0.3821], ["O", "2i", 0.0677, 0.0976, 0.5687], ["O", "2i", 0.2413, 0.4252, 0.5264], ["O", "2i", 0.3331, 0.1663, 0.3534], ["Br", "2i", 0.1499, 0.6947, 0.9421]], "relaxed_in": "r²SCAN+rVV10", "starting_structure": "a measured one from the Crystallography Open Database"}, "ground_state": {"method": "r²SCAN+rVV10", "program": "dft", "energy_above_hull_meV_per_atom": 238, "band_gap_eV": 3.01, "magnetic_order": "none"}, "notes_on_the_results": {"notes": ["At their nearest, the two edges' k-points lie 0.22 Å⁻¹ apart.", "Spin–orbit coupling doesn't change the gap in r²SCAN on this structure, and so is taken not to change HSE06's."]}, "run_times": {"this_property": ["HSE06 single point with band energies (78 atoms, 8 k-points, bands at 5 k-points): 45 s on 32 vCPUs (Intel Xeon).", "r²SCAN single point, 2 runs (78 atoms): 7 s (16 k-points) and 42 s (60 k-points) on 16 vCPUs.", "r²SCAN single point with band energies, 3 runs (78 atoms, 16 k-points): from 27 s (bands at 15 k-points) to 83 s (bands at 90 k-points) on 16 vCPUs, summing to 2.3 min.", "r²SCAN+SOC single point with band energies (78 atoms, 16 k-points, with a search for the band edges over many further k-points): 42 s on 16 vCPUs (Intel Xeon).", "Together these used 85 vCPU-minutes.", "Of these, the runs added for a study of the band edges with spin–orbit coupling (methods run: r²SCAN, r²SCAN+SOC) used 61 vCPU-minutes.", "A calculation may also rest on runs that weren't added for it."]}}